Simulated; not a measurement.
{"series": "Si(CH3)2* → SiCH3* + CH3*, on the clean faces of conductors", "what_changes": "the face", "about": "These values are gathered from the members' own records, and the series may have further members that aren't given here. A pair of members is compared in the methods that have both. The methods disagree on it if two put it in opposite orders, each by more than any stated margin, and it's otherwise too close to tell if one is within that margin. Signs are counted likewise. A percentage is null where the mean size is within the margin. Agreement between methods doesn't show that they're right.", "quantities": [{"quantity": "the reaction's energy, in eV", "methods_and_checks": ["Plane-wave PAW DFT. rev-vdW-DF2 made the structures and vibrations, from starts that learned potentials proposed, and r²SCAN+rVV10, optB88-vdW and RPBE are single points on those structures. optB88-vdW is close kin to rev-vdW-DF2, so their agreement shows little, and RPBE has no dispersion, so it binds large fragments too weakly. A star marks what is adsorbed. Each fragment is alone in its cell on a clean face, where a film that grows is crowded and rough. Energies are electronic, with no zero-point energy unless they say so. Against 9 binding energies of H, O and small molecules on Ru, Rh and Ir, derived from measurements, the mean absolute error was 0.33 eV (29% of the mean size) in rev-vdW-DF2, 0.49 (43%) in r²SCAN+rVV10, 0.33 (29%) in optB88-vdW and 0.29 (25%) in RPBE. In rev-vdW-DF2, all of them were too strong. RPBE's error is mostly that of NH₃ and two alkanes, which it binds too weakly or not at all. In rev-vdW-DF2, 7 differences between them of over 0.2 eV (0.61 on average) were 25% off, and 100% had the right sign. So rev-vdW-DF2 missed our pass mark (0.2 eV and 25%, with differences under 50% off and 85% right in sign). Trends between faces are barely tested. No measured case had a halogen, a precursor or a large ligand, or was on Mo or a compound."], "members": [{"member": "Co(0001)", "rev-vdW-DF2": -0.2, "r²SCAN+rVV10": -0.04, "optB88-vdW": -0.07, "RPBE": 0.08}, {"member": "Cu(111)", "rev-vdW-DF2": 0.68, "r²SCAN+rVV10": 0.5, "optB88-vdW": 0.78, "RPBE": 0.85}, {"member": "Ir(111)", "rev-vdW-DF2": -0.41, "r²SCAN+rVV10": -0.49, "optB88-vdW": -0.36, "RPBE": -0.35}, {"member": "Mo(110)", "rev-vdW-DF2": -0.9, "r²SCAN+rVV10": -0.99, "optB88-vdW": -0.83, "RPBE": -0.81}, {"member": "Ni(111)", "rev-vdW-DF2": -0.15, "r²SCAN+rVV10": -0.16, "optB88-vdW": -0.02, "RPBE": 0.11}, {"member": "Pt(111)", "rev-vdW-DF2": -0.47, "r²SCAN+rVV10": -0.58, "optB88-vdW": -0.41, "RPBE": -0.4}, {"member": "Ru(0001)", "rev-vdW-DF2": -0.56, "r²SCAN+rVV10": -0.61, "optB88-vdW": -0.45, "RPBE": -0.41}, {"member": "W(110)", "rev-vdW-DF2": -1.01, "r²SCAN+rVV10": -1.18, "optB88-vdW": -0.92, "RPBE": -0.95}, {"member": "η₂-CuAl(001)", "rev-vdW-DF2": -0.33, "r²SCAN+rVV10": -0.39, "optB88-vdW": -0.32, "RPBE": -0.38}, {"member": "θ-CuAl₂(001)", "rev-vdW-DF2": 0.06, "r²SCAN+rVV10": 0.19, "optB88-vdW": 0.01, "RPBE": -0.07}, {"member": "θ-CuAl₂(101)", "rev-vdW-DF2": 0.18, "r²SCAN+rVV10": 0.17, "optB88-vdW": 0.25, "RPBE": 0.1}], "agreement": {"margin": 0.05, "all methods but RPBE": {"on_each_member's_sign": {"agree": 8, "disagree": 0, "too_close_to_tell": 3}, "on_each_pair's_order": {"agree": 49, "disagree": 0, "too_close_to_tell": 6}}, "all methods": {"on_each_member's_sign": {"agree": 8, "disagree": 3}, "on_each_pair's_order": {"agree": 44, "disagree": 2, "too_close_to_tell": 9}}, "r²SCAN+rVV10 against rev-vdW-DF2": {"on_each_member's_sign": {"agree": 10, "disagree": 0, "too_close_to_tell": 1}, "on_each_pair's_order": {"agree": 52, "disagree": 0, "too_close_to_tell": 3}, "mean_difference": -0.0427, "mean_absolute_difference_as_percent_of_the_mean_size": 21.2, "mean_absolute_difference_in_changes_between_members_as_percent_of_their_mean_size": 21.9}, "optB88-vdW against rev-vdW-DF2": {"on_each_member's_sign": {"agree": 9, "disagree": 0, "too_close_to_tell": 2}, "on_each_pair's_order": {"agree": 50, "disagree": 0, "too_close_to_tell": 5}, "mean_difference": 0.07, "mean_absolute_difference_as_percent_of_the_mean_size": 17.6, "mean_absolute_difference_in_changes_between_members_as_percent_of_their_mean_size": 10.7}, "RPBE against rev-vdW-DF2": {"on_each_member's_sign": {"agree": 8, "disagree": 3}, "on_each_pair's_order": {"agree": 45, "disagree": 2, "too_close_to_tell": 8}, "mean_difference": 0.08, "mean_absolute_difference_as_percent_of_the_mean_size": 28.3, "mean_absolute_difference_in_changes_between_members_as_percent_of_their_mean_size": 27.6}}}, {"quantity": "the barrier, as the rise from the reactants to the highest of them, the top and the products, in eV", "methods_and_checks": ["Plane-wave PAW DFT. rev-vdW-DF2 made the structures and vibrations, from starts that learned potentials proposed, and r²SCAN+rVV10, optB88-vdW and RPBE are single points on those structures. optB88-vdW is close kin to rev-vdW-DF2, so their agreement shows little, and RPBE has no dispersion, so it binds large fragments too weakly. A star marks what is adsorbed. Each fragment is alone in its cell on a clean face, where a film that grows is crowded and rough. Energies are electronic, with no zero-point energy unless they say so. Against 15 barriers of small molecules on Ru, Rh, Ir and NiAl, derived from measurements (three are those of functionals that match molecular beams, one of them RPBE), the mean absolute error was 0.41 eV (46% of the mean size) in rev-vdW-DF2, 0.50 (55%) in r²SCAN+rVV10, 0.35 (39%) in optB88-vdW and 0.16 (18%) in RPBE. On average rev-vdW-DF2 put the 7 from the gas 0.56 eV (77%) too low, the 5 splittings on the surface 0.29 eV (31%) too low and the 3 recombinations 0.28 eV (22%) too high. In rev-vdW-DF2, 29 differences between them of over 0.2 eV (0.87 on average) were 58% off, and 86% had the right sign. So rev-vdW-DF2 missed our pass mark (0.2 eV and 25%, with differences under 50% off and 85% right in sign). RPBE met it. Trends between faces are barely tested. No measured case had a halogen, a precursor or a large ligand, or was on Mo or a silicide."], "members": [{"member": "Co(0001)", "rev-vdW-DF2": 0.48, "r²SCAN+rVV10": 0.66, "optB88-vdW": 0.55, "RPBE": 0.69}, {"member": "Cu(111)", "rev-vdW-DF2": 1.03, "r²SCAN+rVV10": 0.99, "optB88-vdW": 1.07, "RPBE": 1.15}, {"member": "Ir(111)", "rev-vdW-DF2": 0.21, "r²SCAN+rVV10": 0.12, "optB88-vdW": 0.31, "RPBE": 0.33}, {"member": "Mo(110)", "rev-vdW-DF2": 0.22, "r²SCAN+rVV10": 0.22, "optB88-vdW": 0.25, "RPBE": 0.28}, {"member": "Ni(111)", "rev-vdW-DF2": 0.48, "r²SCAN+rVV10": 0.54, "optB88-vdW": 0.54, "RPBE": 0.63}, {"member": "Pt(111)", "rev-vdW-DF2": 0.37, "r²SCAN+rVV10": 0.28, "optB88-vdW": 0.47, "RPBE": 0.5}, {"member": "Ru(0001)", "rev-vdW-DF2": 0.18, "r²SCAN+rVV10": 0.17, "optB88-vdW": 0.21, "RPBE": 0.23}, {"member": "W(110)", "rev-vdW-DF2": 0.16, "r²SCAN+rVV10": 0.16, "optB88-vdW": 0.16, "RPBE": 0.15}, {"member": "η₂-CuAl(001)", "rev-vdW-DF2": 0.79, "r²SCAN+rVV10": 0.68, "optB88-vdW": 0.9, "RPBE": 0.93}, {"member": "θ-CuAl₂(001)", "rev-vdW-DF2": 0.96, "r²SCAN+rVV10": 1.01, "optB88-vdW": 1.0, "RPBE": 1.01}, {"member": "θ-CuAl₂(101)", "rev-vdW-DF2": 1.0, "r²SCAN+rVV10": 1.22, "optB88-vdW": 1.07, "RPBE": 1.03}], "agreement": {"margin": 0.05, "all methods but RPBE": {"on_each_member's_sign": {"agree": 11, "disagree": 0}, "on_each_pair's_order": {"agree": 45, "disagree": 1, "too_close_to_tell": 9}}, "all methods": {"on_each_member's_sign": {"agree": 11, "disagree": 0}, "on_each_pair's_order": {"agree": 45, "disagree": 2, "too_close_to_tell": 8}}, "r²SCAN+rVV10 against rev-vdW-DF2": {"on_each_member's_sign": {"agree": 11, "disagree": 0}, "on_each_pair's_order": {"agree": 45, "disagree": 0, "too_close_to_tell": 10}, "mean_difference": 0.0155, "mean_absolute_difference_as_percent_of_the_mean_size": 14.5, "mean_absolute_difference_in_changes_between_members_as_percent_of_their_mean_size": 30.3}, "optB88-vdW against rev-vdW-DF2": {"on_each_member's_sign": {"agree": 11, "disagree": 0}, "on_each_pair's_order": {"agree": 47, "disagree": 0, "too_close_to_tell": 8}, "mean_difference": 0.0591, "mean_absolute_difference_as_percent_of_the_mean_size": 11.1, "mean_absolute_difference_in_changes_between_members_as_percent_of_their_mean_size": 10.2}, "RPBE against rev-vdW-DF2": {"on_each_member's_sign": {"agree": 11, "disagree": 0}, "on_each_pair's_order": {"agree": 47, "disagree": 0, "too_close_to_tell": 8}, "mean_difference": 0.0955, "mean_absolute_difference_as_percent_of_the_mean_size": 18.2, "mean_absolute_difference_in_changes_between_members_as_percent_of_their_mean_size": 18.6}}}]}